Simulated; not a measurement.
{"formula": "Zr6PdAu5", "space_group": "C2/m", "property": "magnetic ground state among collinear orders", "method": {"name": "r²SCAN", "program": "dft", "known_error": "On metals with no moment on V to Ni or in an f shell in our tests, it told rightly whether a magnet has a net moment or is an antiferromagnet in 4 of 7, gave moments to 7 of 18 that have no magnetic order, and made weak magnets' moments several times too large. Its competing phases and elements may have used any of our builds. Put on one zero, their energies agreed within 0.13 meV per atom in nine of ten, but about one magnetic run in fifty ended in another state."}, "notes": ["The moments are spins alone, and a site's is that within a sphere whose radius is about 0.4 of its atom's shortest bond.", "A label such as Zr1 counts that element's sites, in the structure's order.", "The values with spin–orbit coupling rest on a further run, with no atom moved and the spins started along c. All the others leave it out.", "r²SCAN can give a metal moments that are too large, or that the real one lacks, and can choose the wrong order."], "caution": "Some of these results are doubtful; see the notes after them.", "structure": {"cell": {"a": 14.744, "b": 6.525, "c": 5.032, "beta": 104.58}, "sites": [["Zr", "4g", 0, 0.2484, 0], ["Zr", "8j", 0.167, 0.2487, 0.7344], ["Pd", "2c", 0, 0, 0.5], ["Au", "2d", 0, 0.5, 0.5], ["Au", "4i", 0.1642, 0, 0.2546], ["Au", "4i", 0.333, 0, 0.7447]], "relaxed_in": "r²SCAN", "starting_structure": "a calculated one from the Alexandria database"}, "values": {"magnetic_order": "antiferromagnetic", "kind_of_order_is_decided_in_this_method": true, "net_moment_μB_per_formula_unit": 0.0, "site_moments_μB": {"Zr1": [0.43, -0.43], "Zr2": [0.45, -0.45]}, "with_spin_orbit": {"sizes_of_spin_moments_μB": {"Zr": 0.44}}, "without_it_on_the_same_k_points": {"sizes_of_spin_moments_μB": {"Zr": 0.45}}, "list_of_orders": [{"order": "the ground state's order (spins opposed in none of the Zr1–Zr2 pairs at 3.08 Å, none of the Zr2–Zr2 pairs at 3.13 Å, none of the Zr1–Zr1 pairs at 3.24 Å and all of the Zr2–Zr2 pairs at 3.81 Å)", "energy_meV_per_magnetic_atom": -4.9}, {"order": "parallel spins", "energy_meV_per_magnetic_atom": 0}, {"order": "spins opposed in half of the Zr1–Zr2 pairs at 3.08 Å, none of the Zr2–Zr2 pairs at 3.13 Å, all of the Zr1–Zr1 pairs at 3.24 Å and none of the Zr2–Zr2 pairs at 3.81 Å (0.3 μB on Zr)", "energy_meV_per_magnetic_atom": 10.5}]}, "ground_state": {"method": "r²SCAN", "program": "dft", "energy_above_hull_meV_per_atom": 64}, "notes_on_the_results": {"notes": ["By their coarse meshes of k-points, the list's energies can be several meV off.", "Spins are parallel out to 3.28 Å, and opposed in all of the Zr2–Zr2 pairs at 3.80 Å and in all of the Zr1–Zr2 pairs at 3.89 Å. The spins form (001) layers 1.3 to 2.3 Å apart, three up and three down.", "This is the lowest state found from 28 collinear starts. The list's distances and energies, per Zr, are from rougher runs with fewer k-points, on the structure relaxed from parallel spins. With the two compared states relaxed and with the full k-points, this state lies 5.5 meV per Zr below parallel spins. The list leaves out further states, from +12.1 up."]}}